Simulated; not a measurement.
{"formula": "SrLa2S2F4", "space_group": "I4/mmm", "property": "point defect", "of": {"defect": "Cl on S's site"}, "method": {"name": "HSE06 supercell at one k-point, with the atoms held where r²SCAN left them after a search in PBEsol, and corrected for its size", "program": "VASP 6.6.1, with our DFT code for the band gap and the permittivities, and pydefect 0.10.1 for the correction"}, "notes": ["Charges from +1 to −1 were calculated, in a supercell of 81 atoms whose images lie 12.2 Å apart. There, at one mean-value k-point, away from Γ, VASP relaxed ten defect structures with PBEsol, and then, with r²SCAN, the best at each charge that the defect held. A relaxation stops, often at its first step in the second functional, once it is predicted to gain under 4 meV more in the first or 8 meV in the second, and that gain is counted. One that runs out of steps may have up to 50 meV left. The size correction (after Kumagai and Oba) uses a static permittivity of 11.3 to 14.9 by axis.", "Only the nearest neighbours are listed, so longer bonds may be left out.", "The remaining notes are on the crystal's structure and ground state.", "The gap in r²SCAN is typically 20 to 30% too narrow, by our tests."], "caution": "Some of these results are doubtful; see the notes after them.", "structure": {"cell": {"a": 4.062, "c": 19.747}, "sites": [["Sr", "2a", 0, 0, 0], ["La", "4e", 0, 0, 0.345], ["S", "4e", 0, 0, 0.1966], ["F", "8g", 0, 0.5, 0.0726]], "relaxed_in": "r²SCAN", "starting_structure": "a calculated one, made by putting other elements into a structure from the Materials Project or the Crystallography Open Database and relaxing it with the learned potential PET-OMat"}, "values": {"host_band_gap_eV": 2.75, "stable_charges": [1, 0], "further_charges_may_be_stable": true, "transition_levels": [{"charges": "+1/0", "above_valence_band_eV": 2.7, "below_conduction_band_eV": 0.04, "kind": "shallow donor"}]}, "ground_state": {"method": "r²SCAN", "program": "our DFT code", "energy_above_hull_meV_per_atom": 1, "magnetic_order": "none"}, "notes_on_the_results": {"notes": ["VASP then ran HSE06 on two of the defect's structures and on the perfect cell, with the atoms held. Those are the states that were stable in r²SCAN or might become so, and the hybrid hasn't tested any other charge. The valence-band top is the perfect cell's highest level, moved by r²SCAN's step from its k-point to the true top, and the gap of 2.7 eV is HSE06's by our DFT code.", "As the Fermi level rises through the gap, the defect's charge goes from +1 to 0. (+1/0) is shallow: no deeper state of its electron was found, and a hydrogen-like model with a calculated band mass of 0.58 free-electron masses binds it by roughly 0.042 eV. No negative state was found to be stable in the gap.", "Counting from the valence-band top, the study from r²SCAN's energies, in the same gap, has (+1/0) shallow, about 0.042 eV from the conduction-band bottom by a hydrogen-like model.", "At a charge of +1, it has 5 La at 3.06 Å, 4 F at 3.12 Å and 4 S at 3.52 Å, where S had 5 La at 2.93 to 2.99 Å, 4 F at 3.18 Å and 4 S at 3.56 Å.", "In HSE06 some of the charge is in a band at a charge of 0, so that state is left out.", "Much of the conduction-band bottom lies on La, whose 4f levels r²SCAN misplaces, so the defect's levels are less sure than usual. At a charge of −1 the extra electrons spread widely from each of the search's usual starting structures that settled in PBEsol, whose conduction band lies too low. So four distorted starting structures were relaxed again at a k-point where that band lies 0.61 eV higher. None gave a settled structure with those electrons localised in the gap. A DX centre isn't ruled out.", "These further numbers aren't settled. A state at a charge of 0 isn't counted, since some of the charge is in a band. If it is counted, then by HSE06's own states, at +1 and 0, (+1/0) lies 0.08 eV inside the conduction band. The energy of so spread an electron depends on the cell. At its one k-point, the perfect crystal's lowest empty level lies 0.37 eV above the conduction-band bottom, and the electron gains up to 0.09 eV by exchange with itself.", "A shallow level's depth isn't the hybrid's own, since the model takes its mass and permittivity from the study in r²SCAN. HSE06 often makes so wide a gap too narrow, by a few tenths of an eV or, in the widest, by over 2 eV, so levels may lie further from one edge or both than is given, and one just inside the true gap may be missed."], "on_the_method": {"known_error": "Twenty donors' levels were 0.13 eV from measured ones on average, but the eight deeper than 0.1 eV were 0.3 off and the worst 1.2."}}, "run_times": {"this_property": ["Our DFT code, r²SCAN single point (9 atoms, 64 k-points): 6 s on 4 vCPUs (Intel Xeon).", "Our DFT code, HSE06 single point with band energies (9 atoms, 64 k-points, bands at 1 k-point): 9.2 min on 16 vCPUs (Intel Xeon).", "Our DFT code, r²SCAN single point with band energies (9 atoms, 147 k-points, bands at 4 k-points): 8 s on 4 vCPUs (Intel Xeon).", "Our DFT code, r²SCAN DFPT Γ-point phonons, permittivity and Born charges with their ground state (9 atoms, 100 k-points, further k-points of its own for the field's response): 20 s on 16 vCPUs (AMD EPYC).", "pydefect, finite-size charge corrections, 11 runs: 2 to 4 s each on 4 vCPUs, summing to 28 s.", "Its runs, timed or not, include those on the perfect crystal, and the semilocal search for the defect's structures."]}}